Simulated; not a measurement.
{"material": "Fm-3m TaN(100) on P4₂/mnm MoO₂(001)", "family": "joints between two conductors", "design": {"substrate": "MoO2 P4_2/mnm", "film": "TaN Fm-3m", "fit": 1}, "method": "One abrupt interface between two stoichiometric slabs in vacuum, at 0 K, with the film strained to the substrate. Indices are on the axes of each space group's standard setting. Each crystal was relaxed beforehand in r²SCAN+rVV10 in VASP. The learned potential PET-MAD ranked its faces and endings, and with D3 chose the arrangement, and but for magnetic metals and some other magnets set the film's thinning and inner displacements and each slab's far face, which DFT holds as they are. r²SCAN+rVV10 in our DFT code (PAW, 480 eV, dipole correction) relaxed up to 6 Å on each side of the interface, and the same atoms of each slab alone, for up to three pairs of endings. The values are those of the pair with the highest work of separation less the cost of its two cuts, which is the potential's less what the bare slabs gain in DFT.", "check_against_measurements": {"summary": "The works were compared with published values for 30 pairs. The 6 pairs of solid elements, whose values rest on estimated surface energies, were 0.27 J/m² off (root mean square), but the 24 of a metal on a carbide, nitride or boride, mostly measured as liquid drops and then raised by 28% (the median by which the solid metals' calculated surface energies exceed their liquids' measured surface tensions), were 1.3 J/m² too high on average, and their differences hardly beat predicting none (1.15 against 1.26 J/m²). The work functions of 41 faces, nearly all of elements, were 0.31 eV off, and 0.11 eV too low on average. Works between other compounds, and the distance, are unchecked. About a fifth of the library was added after this comparison: most of its magnets, ordered alloys and semimetals, every crystal of over 24 atoms, and those with Pr, Nd or a noble gas.", "properties": {"work of separation": {"bar": "missed, with an error in a change of 1.18 J/m², against a bar of 0.45 and 1.44 for predicting no change", "least_change_taken_as_resolved": "1.45 J/m²"}, "contact potential": {"bar": "missed, with an error in a change of 0.41 eV, against a bar of 0.30 and 0.82 for predicting no change", "least_change_taken_as_resolved": "0.45 eV"}}}, "warnings": ["MoO₂ is taken to have no magnetic order, and so has no spin here, whether or not r²SCAN would give it a moment.", "Nothing tests how far the two crystals would react in time, or whether this interface could be grown. Other faces, endings or oxygen contents can give very different values."], "caution": "Some of these results are doubtful; see the notes after them.", "substrate": {"formula": "MoO2", "space_group": "P4_2/mnm", "lattice_lengths_A": [4.912, 4.912, 2.706], "face": "(001)", "cells_in_the_ending": 1, "outer_planes_before_relaxing": "MoO₂, MoO₂ at 1.4 Å, MoO₂ at 2.7 Å", "on_the_relaxed_bare_face": "each element's outermost atom lies at a depth of 0.0 Å for O and 0.2 Å for Mo", "bare_work_function_eV": 4.42}, "film": {"formula": "TaN", "space_group": "Fm-3m", "lattice_lengths_A": [4.389, 4.389, 4.389], "face": "(100)", "cells_in_the_ending": 1, "outer_planes_before_relaxing": "TaN, TaN at 2.2 Å", "on_the_relaxed_bare_face": "each element's outermost atom lies at a depth of 0.0 Å for N and 0.4 Å for Ta", "note": "The lattice lengths are the unstrained crystal's, and the bare levels the strained film's.", "bare_work_function_eV": 3.16}, "fit": "5 cells of TaN(100) on 2 of MoO₂(001), with [031] along [110], in 48.3 Å² and 114 atoms; the film is strained by +0.1% and +0.1% in the plane and +0.2% along its normal", "values": {"work_of_separation_J_per_m2": 2.6, "shortest_distance_across_A": 1.89, "contact_potential_eV": -1.26}, "standard_errors": {}, "definitions": {"work_of_separation_J_per_m2": "The energy to part the interface into two relaxed slabs, with the film still strained.", "shortest_distance_across_A": "The shortest distance between an atom of the substrate and one of the film.", "contact_potential_eV": "The film's work function less the substrate's, on the bare faces that join."}, "search": ["the learned potential PET-MAD, with D3's dispersion, relaxed 32 placings, and has a work of separation of 2.23 J/m² for this one", "MoO₂ ends, before relaxing and in one cell of its face, in MoO₂, MoO₂ at 1.4 Å, MoO₂ at 2.7 Å", "TaN ends, before relaxing and in one cell of its face, in TaN, TaN at 2.2 Å"], "other_endings": [], "bonding": "shortest distance across 1.89 Å (Ta–O, the film's atom first); contacts within 1.17 times their covalent radii and 0.7 Å of both atoms' shortest: Ta–O 8.3 per nm² at 1.89–2.04 Å, N–Mo 4.1 per nm² at 2.18–2.45 Å, Ta–Mo 4.1 per nm² at 2.48–2.64 Å", "structure": {"cell_A": [[4.912, 4.912, 0.0], [-4.912, 4.912, 0.0], [0.0, 0.0, 38.4]], "symbols": "Mo O O Mo O O Mo O O Mo O O Mo O O Mo O O Mo O O Mo O O Mo O O Mo O O Mo O O Mo O O Mo O O Mo O O Mo O O Mo O O Mo O O Mo O O Ta N Ta N Ta N Ta N Ta N Ta N Ta N Ta N Ta N Ta N Ta N Ta N Ta N Ta N Ta N Ta N Ta N Ta N Ta N Ta N Ta N Ta N Ta N Ta N Ta N Ta N Ta N Ta N Ta N Ta N", "substrate_atoms": 54, "positions_from_the_learned_potential_A": [[-0.0, 9.82, 7.22], [-1.31, 8.52, 6.97], [-3.61, 6.22, 6.98], [-2.46, 7.36, 8.33], [-1.09, 6.0, 8.38], [1.09, 3.82, 8.37], [0.0, 9.82, 9.67], [-1.38, 8.45, 9.66], [-3.53, 6.29, 9.66], [-2.46, 7.37, 10.89], [-1.06, 5.97, 11.07], [1.06, 3.85, 11.07], [0.0, 0.0, 12.48], [3.53, 3.53, 12.48], [1.38, 1.38, 12.48], [-2.46, 7.36, 13.89], [-1.08, 6.02, 13.8], [1.09, 3.8, 13.78], [4.89, 4.89, 15.0], [3.49, 3.57, 15.2], [-3.56, 6.24, 15.17], [-2.45, 7.26, 16.4], [-0.92, 6.02, 16.52], [1.07, 3.86, 16.6], [4.68, 4.8, 17.85], [-1.52, 8.26, 18.02], [-3.24, 5.97, 17.82], [-0.0, 4.91, 7.22], [-1.31, 3.61, 6.97], [1.31, 6.22, 6.98], [2.45, 7.36, 8.33], [3.82, 6.0, 8.38], [1.09, 8.73, 8.37], [0.0, 4.91, 9.67], [-1.38, 3.53, 9.66], [1.38, 6.29, 9.66], [2.46, 7.37, 10.89], [3.85, 5.97, 11.07], [1.06, 8.76, 11.07], [0.0, 4.91, 12.48], [-1.38, 3.53, 12.48], [1.38, 6.29, 12.48], [-2.45, 2.47, 13.88], [-1.08, 1.11, 13.79], [1.07, 8.72, 13.79], [0.04, 4.93, 14.99], [-1.35, 3.58, 15.16], [1.43, 6.26, 15.19], [-2.46, 2.56, 16.39], [-1.05, 1.07, 16.6], [0.93, 8.73, 16.51], [0.25, 5.06, 17.83], [-1.62, 3.83, 17.77], [1.52, 6.53, 18.02], [0.39, 8.87, 31.07], [-0.59, 1.01, 31.43], [-0.55, 1.04, 29.14], [0.44, 8.9, 28.89], [0.39, 8.88, 26.68], [-0.61, 1.02, 26.89], [-0.42, 1.0, 24.69], [0.52, 8.87, 24.34], [0.42, 8.91, 22.08], [-0.59, 1.06, 22.5], [-0.44, 0.98, 20.23], [0.73, 8.87, 19.8], [-1.58, 2.98, 31.07], [-2.56, 4.94, 31.43], [-2.51, 4.97, 29.14], [-1.53, 3.01, 28.89], [-1.58, 2.99, 26.68], [-2.57, 4.95, 26.89], [-2.51, 5.02, 24.66], [-1.52, 2.99, 24.5], [-1.47, 3.13, 22.32], [-2.49, 4.98, 22.41], [-2.4, 4.87, 19.15], [-1.5, 2.89, 20.25], [-0.6, 5.92, 31.07], [-1.58, 7.89, 31.43], [-1.53, 7.92, 29.14], [-0.55, 5.96, 28.89], [-0.59, 5.94, 26.68], [-1.59, 7.9, 26.89], [-1.43, 7.95, 24.67], [-0.57, 5.99, 24.33], [-0.48, 5.95, 22.09], [-1.55, 7.89, 22.39], [-1.46, 8.04, 20.06], [-0.75, 5.99, 19.8], [2.35, 4.94, 31.07], [1.37, 6.91, 31.43], [1.42, 6.94, 29.14], [2.4, 4.97, 28.89], [2.35, 4.95, 26.68], [1.36, 6.91, 26.89], [1.38, 6.9, 24.67], [2.47, 4.99, 24.46], [2.41, 4.99, 22.26], [1.48, 6.99, 22.39], [1.43, 6.8, 20.06], [2.44, 4.96, 20.1], [1.37, 1.99, 31.07], [0.39, 3.96, 31.43], [0.44, 3.99, 29.14], [1.42, 2.03, 28.89], [1.37, 2.01, 26.68], [0.38, 3.97, 26.89], [0.44, 4.09, 24.7], [1.48, 2.14, 24.5], [1.4, 1.9, 22.34], [0.51, 3.97, 22.52], [0.41, 4.03, 20.25], [1.44, 2.14, 20.29]], "relaxed_positions_A": [[-0.0, 9.82, 7.22], [-1.31, 8.52, 6.97], [-3.61, 6.22, 6.98], [-2.46, 7.36, 8.33], [-1.09, 6.0, 8.38], [1.09, 3.82, 8.37], [0.0, 9.82, 9.67], [-1.38, 8.45, 9.66], [-3.53, 6.29, 9.66], [-2.46, 7.37, 10.89], [-1.06, 5.97, 11.07], [1.06, 3.85, 11.07], [0.0, 0.0, 12.48], [3.53, 3.53, 12.48], [1.38, 1.38, 12.48], [-2.47, 7.37, 13.9], [-1.07, 6.02, 13.79], [1.08, 3.82, 13.79], [4.9, 4.88, 14.99], [3.5, 3.56, 15.2], [-3.55, 6.25, 15.16], [-2.5, 7.32, 16.42], [-0.97, 6.07, 16.49], [1.06, 3.88, 16.59], [4.68, 4.88, 17.95], [-1.6, 8.35, 18.02], [-3.25, 5.98, 17.85], [-0.0, 4.91, 7.22], [-1.31, 3.61, 6.97], [1.31, 6.22, 6.98], [2.45, 7.36, 8.33], [3.82, 6.0, 8.38], [1.09, 8.73, 8.37], [0.0, 4.91, 9.67], [-1.38, 3.53, 9.66], [1.38, 6.29, 9.66], [2.46, 7.37, 10.89], [3.85, 5.97, 11.07], [1.06, 8.76, 11.07], [0.0, 4.91, 12.48], [-1.38, 3.53, 12.48], [1.38, 6.29, 12.48], [-2.44, 2.45, 13.86], [-1.08, 1.09, 13.78], [1.08, 8.72, 13.77], [0.02, 4.95, 14.99], [-1.36, 3.58, 15.1], [1.41, 6.26, 15.18], [-2.45, 2.58, 16.35], [-1.01, 1.05, 16.56], [1.03, 8.72, 16.4], [0.21, 5.15, 17.85], [-1.47, 3.75, 17.65], [1.52, 6.61, 18.01], [0.4, 9.0, 31.16], [-0.58, 1.15, 31.52], [-0.53, 1.18, 29.23], [0.45, 9.04, 28.98], [0.4, 9.02, 26.76], [-0.59, 1.15, 26.98], [-0.5, 1.12, 24.75], [0.39, 9.08, 24.1], [0.36, 9.04, 21.99], [-0.64, 1.21, 22.51], [-0.5, 1.1, 20.14], [0.77, 9.03, 19.73], [-1.56, 3.11, 31.16], [-2.54, 5.08, 31.52], [-2.5, 5.11, 29.23], [-1.51, 3.14, 28.98], [-1.56, 3.12, 26.76], [-2.56, 5.08, 26.98], [-2.63, 5.12, 24.72], [-1.56, 3.12, 24.53], [-1.53, 3.35, 22.31], [-2.58, 5.16, 22.44], [-2.24, 4.77, 19.04], [-1.59, 3.02, 20.26], [-0.58, 6.06, 31.16], [-1.56, 8.02, 31.52], [-1.52, 8.05, 29.23], [-0.53, 6.09, 28.98], [-0.58, 6.07, 26.76], [-1.57, 8.03, 26.98], [-1.5, 8.19, 24.73], [-0.65, 6.18, 24.35], [-0.59, 6.16, 22.11], [-1.62, 8.08, 22.41], [-1.54, 8.19, 20.04], [-0.92, 6.16, 19.77], [2.37, 5.08, 31.16], [1.39, 7.04, 31.52], [1.43, 7.07, 29.23], [2.42, 5.11, 28.98], [2.37, 5.09, 26.76], [1.37, 7.05, 26.98], [1.27, 7.22, 24.75], [2.33, 5.25, 24.59], [2.37, 5.13, 22.43], [1.41, 7.13, 22.38], [1.25, 6.93, 20.01], [2.34, 5.16, 20.34], [1.38, 2.13, 31.16], [0.4, 4.09, 31.52], [0.45, 4.12, 29.23], [1.43, 2.16, 28.98], [1.38, 2.14, 26.76], [0.39, 4.1, 26.98], [0.34, 4.3, 24.82], [1.4, 2.3, 24.54], [1.33, 2.06, 22.36], [0.45, 4.21, 22.61], [0.28, 4.22, 20.32], [1.32, 2.41, 20.36]], "largest_force_eV_per_A": 0.067}, "notes_on_the_results": {"warnings": ["The joined cell has rearranged, moving an atom of Ta in TaN by 1.3 Å, and another search could end elsewhere."]}, "run_times": ["structure search with the learned potential PET-MAD and D3 (114 atoms): 233 s on 16 vCPUs (Intel Xeon).", "r²SCAN+rVV10 relaxation of a slab in our DFT code, 4 runs (54 to 114 atoms): 20 to 406 s each on 16 vCPUs (AMD EPYC).", "r²SCAN+rVV10 single point of a slab in our DFT code, 3 runs (54 to 114 atoms): 44 to 312 s each on 16 vCPUs (AMD EPYC, Intel Xeon)."]}